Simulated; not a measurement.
{"series": "Ni on B's site in different crystals, at a charge of +1, as a scatterer of heat", "what_changes": "the host, in order of its own conductivity", "about": "These values are gathered from the members' own records, and the series may have further members that aren't given here. A pair of members is compared in the methods that have both. The methods disagree on it if two put it in opposite orders, each by more than any stated margin, and it's otherwise too close to tell if one is within that margin. Signs are counted likewise. A percentage is null where the mean size is within the margin. Agreement between methods doesn't show that they're right.", "quantities": [{"quantity": "the thermal resistivity that 1e20 defects per cm³ add at 300 K, in m K/kW", "methods_and_checks": ["Each value is from VASP's force constants in that method, our T-matrix for one defect, and phono3py's Boltzmann equation, with our own sum over the three lowest branches. HSE06 and PBEsol take part of their force constants from r²SCAN, so the three aren't independent. Scattering by free carriers is left out, and for dopants that give them the measured added resistivity is typically four times r²SCAN's. For other impurities r²SCAN's is typically off by a factor of 1.6, either way. Both missed our pass mark of 1.5. Defects nearly always lower the conductivity, so the tally of signs says little here."], "members": [{"member": "BP", "note": "It's rough in r²SCAN, for a reason that its own record gives.", "r²SCAN": 7.03}, {"member": "BAs", "note": "It's rough in r²SCAN, for a reason that its own record gives.", "r²SCAN": 11.4}]}, {"quantity": "the fall in the conductivity, as a mean over directions, at 300 K with 1e20 defects per cm³, in per cent", "methods_and_checks": ["Each value is from VASP's force constants in that method, our T-matrix for one defect, and phono3py's Boltzmann equation, with our own sum over the three lowest branches. HSE06 and PBEsol take part of their force constants from r²SCAN, so the three aren't independent. Scattering by free carriers is left out, and for dopants that give them the measured added resistivity is typically four times r²SCAN's. For other impurities r²SCAN's is typically off by a factor of 1.6, either way. Both missed our pass mark of 1.5. Defects nearly always lower the conductivity, so the tally of signs says little here."], "members": [{"member": "BP", "note": "It's rough in r²SCAN, for a reason that its own record gives.", "r²SCAN": 76.0}, {"member": "BAs", "note": "It's rough in r²SCAN, for a reason that its own record gives.", "r²SCAN": 94.3}]}, {"quantity": "the guest's mean stiffness against being moved alone, as a change in per cent from that of the atom that it replaces", "methods_and_checks": ["Each value is from VASP's force constants in that method, our T-matrix for one defect, and phono3py's Boltzmann equation, with our own sum over the three lowest branches. HSE06 and PBEsol take part of their force constants from r²SCAN, so the three aren't independent. Scattering by free carriers is left out, and for dopants that give them the measured added resistivity is typically four times r²SCAN's. For other impurities r²SCAN's is typically off by a factor of 1.6, either way. Both missed our pass mark of 1.5."], "members": [{"member": "BP", "note": "It's rough in r²SCAN, for a reason that its own record gives.", "r²SCAN": -6.0}, {"member": "BAs", "note": "It's rough in r²SCAN, for a reason that its own record gives.", "r²SCAN": -4.0}]}]}